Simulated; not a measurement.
{"formula": "BiZnO3", "space_group": "R3", "property": "refractive index and optical absorption", "method": {"name": "r²SCAN by independent particles, moved to HSE06's gap, without excitons, local fields, phonons or spin–orbit coupling", "program": "dft", "known_error": "In our tests on 54 crystals with direct gaps over 1.2 eV, it missed the refractive index measured below the gap by 3% on average, while Abbe numbers were about a quarter too high, and absorption near the edge was often only half the measured."}, "notes": ["If p, d or f levels of Bi form a band edge, spin–orbit coupling mixes them, which can brighten a weak or forbidden transition, though not one that parity forbids.", "The onsets share the error of HSE06's gap. In our tests on 31 oxides and halides of Zn, Cd, Ga, In, Ge, Sn or Sb, HSE06's gap was nearly always narrower than the measured one, by 0.55 eV on average.", "Coordinates of k are in the reciprocal axes of the conventional cell.", "The remaining notes are on the crystal's structure and ground state.", "The gap of an oxide of Zn, Cd, In or tetravalent Sn in r²SCAN is often half the real one."], "caution": "The crystal's structure or ground state is in some doubt; see the notes after the results.", "structure": {"cell": {"a": 5.568, "c": 14.167}, "sites": [["Bi", "3a", 0, 0, 0], ["Bi", "3a", 0, 0, 0.2759], ["Zn", "3a", 0, 0, 0.4895], ["Zn", "3a", 0, 0, 0.771], ["O", "9b", 0.0138, 0.3126, 0.8756], ["O", "9b", 0.0292, 0.6181, 0.0458]], "relaxed_in": "r²SCAN", "starting_structure": "a calculated one from the Alexandria database"}, "values": {"refractive_index_at_long_wavelengths": 2.43, "electronic_permittivity": 5.93, "refractive_index_at_589_nm": 2.93, "refractive_index_at_589_nm_by_polarisation": {"across c": 3.02, "along c": 2.75}, "birefringence_at_long_wavelengths": 0.089, "birefringence_at_589_nm": 0.268, "abbe_number": null, "onset_of_direct_absorption_at_1_per_μm_eV": 2.25, "onset_above_band_gap_eV": 0.78, "onset_of_direct_absorption_at_10_per_μm_eV": 2.25, "direct_absorption_at_589_nm_per_μm": 0, "efficiency_of_an_ideal_solar_cell_0.5_μm_thick_by_direct_absorption_percent": 10.3}, "ground_state": {"method": "r²SCAN", "program": "dft", "energy_above_hull_meV_per_atom": 116, "magnetic_order": "none"}, "notes_on_the_results": {"notes": ["Every transition is moved up by 0.79 eV, which makes the least direct gap 2.25 eV, as in HSE06. The band gap in HSE06 is 1.47 eV, and without phonons nothing is absorbed between the two.", "The transition across r²SCAN's least direct gap, at a point near k = (0.31, −0.09, 0.17), is weak: its Kane energy 2|p|²/m is 0.56 eV, as a mean over polarisations (0.80 across c and 0.08 along c). No transition at that point up to 3.0 eV higher has a mean Kane energy of 1 eV. But absorption is strong just above that gap, so the transition across the least direct gap doesn't describe the edge.", "Up to 9 eV, the mean ε₂, smoothed, has peaks of 5.0 at 2.4 eV, 4.2 at 4.1 eV, 6.4 at 6.2 eV and 6.3 at 7.1 eV.", "The mean index doesn't rise from 656 nm to 486, where it is 2.71 and 2.20, so it has no Abbe number.", "Sunlight (AM1.5G) offers 30.0 mA/cm² above the band gap of 1.47 eV, of which a film 500 nm thick on a mirror, with no reflection at its front, absorbs 9.8 by direct transitions. With only the radiative loss of a perfect absorber with that gap, a film's efficiency would be 10.3%. With so indirect a gap a real film also absorbs with a phonon's help, as silicon does, and could be far more efficient.", "The remaining notes are on the crystal's structure and ground state.", "Another structure of this formula, one from the Materials Project in space group P2_1/c, lies 21 meV per atom below the crystal."]}, "run_times": {"this_property": ["HSE06 single point with band energies (10 atoms, 5×5×5 k-mesh, bands at 5 k-points): 27 s on 16 vCPUs (AMD EPYC).", "r²SCAN single point with independent-particle optics, 2 runs (10 atoms, 320 k-points): 20 s (1 k-point for the optics, 14 empty bands) and 3.8 min (29 empty bands) on 4 vCPUs (AMD EPYC).", "Together these used 24 vCPU-minutes."]}}